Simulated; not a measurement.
{"formula": "Mg2ZnSeS2", "space_group": "Cmc2_1", "property": "point defect", "of": {"defect": "N on Se's site"}, "method": {"name": "r²SCAN supercell at one k-point, searched from several starting structures in PBEsol, corrected for its size, and set against HSE06's band edges", "program": "VASP 6.6.1, with our DFT code for the band edges and the permittivity, and pydefect 0.10.1 for the correction", "known_error": "Twenty-four acceptors' levels were 0.26 eV from measured ones on average, and mostly too deep; formation energies were 0.5 eV off for Schottky and Frenkel pairs, nearly all in halides, and a like calculation of neutral oxygen vacancies was 0.8 eV off."}, "notes": ["Charges from +3 to −1 were calculated, in a supercell of 48 atoms whose images lie 9.6 Å apart. There, at one mean-value k-point, away from Γ, VASP relaxed 19 defect structures with PBEsol, and then, with r²SCAN, the best at each charge that the defect held. A relaxation stops, often at its first step in the second functional, once it is predicted to gain under 4 meV more in the first or 8 meV in the second, and that gain is counted. One that runs out of steps may have up to 50 meV left. The size correction (after Kumagai and Oba) uses a static permittivity of 7.0 to 7.6 by axis.", "N₂ is taken as no richer than at 1000 K and 1 bar, and all else is at 0 K.", "The remaining notes are on the crystal's structure and ground state.", "The gap in r²SCAN is typically 20 to 30% too narrow, by our tests."], "caution": "Some of these results are doubtful; see the notes after them.", "structure": {"cell": {"a": 11.991, "b": 6.971, "c": 6.532}, "sites": [["Mg", "8b", 0.1706, 0.1625, 0], ["Zn", "4a", 0, 0.3251, 0.4845], ["Se", "4a", 0, 0.3421, 0.8607], ["S", "8b", 0.163, 0.1692, 0.3759]], "relaxed_in": "r²SCAN", "starting_structure": "a calculated one from the Alexandria database"}, "values": {"host_band_gap_eV": 3.81, "stable_charges": [2, 0, -1], "further_charges_may_be_stable": true, "transition_levels": [{"charges": "+2/0", "above_valence_band_eV": 0.24, "below_conduction_band_eV": 3.57}, {"charges": "0/-1", "above_valence_band_eV": 0.92, "below_conduction_band_eV": 2.89}], "formation_energy_with_fermi_level_at_valence_band_top_eV": {"+3": 2.44, "+2": 2.42, "+1": 2.67, "0": 2.9, "-1": 3.82}, "formation_energy_with_fermi_level_in_mid_gap_eV": 1.91, "growth_for_these_energies": {"favours_the_defect": "most", "chemical_potentials_from_elements_at_0_K_eV": {"N": -1.03, "Se": -1.7}, "in_equilibrium_with": ["the phases into which the crystal would decompose, in its place", "N₂ gas at 1000 K and 1 bar", "elemental Zn", "solid ZnSe from the Materials Project"]}, "unpaired_electrons": {"+2": 1, "0": 1, "-1": 0}, "capture_of_a_carrier": {"charge_before": 0, "captures": "electron", "zero_phonon_line_eV": 2.89, "relaxation_energy_eV": 2.16, "mean_phonon_energy_meV": 18, "huang_rhys_factor": 122.7, "classical_barrier_to_nonradiative_capture_eV": 0.06, "emission_peak_if_radiative_eV": null, "emission_width_at_300_K_eV": null}}, "ground_state": {"method": "r²SCAN", "program": "our DFT code", "energy_above_hull_meV_per_atom": 36, "magnetic_order": "none"}, "notes_on_the_results": {"notes": ["Aligned by the mean electrostatic potential, HSE06's valence-band top lies 0.40 eV below r²SCAN's, and its conduction-band bottom 0.04 eV above r²SCAN's, whose gap is 3.37 eV with the supercell's settings. Unless it is said below, a deep level stays put while those edges move, so its depth changes by that edge's shift.", "The level (+2/0) takes more than one electron at once, but there the charge +1 lies 0.01 eV higher, so near that a negative U isn't shown.", "At a charge of −1, it has 2 Zn at 1.96 Å and 2 Mg at 2.05 Å, where Se had 2 Zn at 2.46 Å and 2 Mg at 2.57 Å. At a charge of 0, with one unpaired electron and 91% of the atoms' spin on one N, it has 1 Zn at 1.94 Å and 2 Mg at 2.06 Å, where Se had 2 Zn at 2.46 Å and 2 Mg at 2.57 Å (of which 1 Zn is now 3.72 Å away), and lies 0.6 Å off the site. At a charge of +2, with one unpaired electron and 88% of the atoms' spin on one Se and one N, it has 1 Se at 1.86 Å, 1 Zn at 2.03 Å and 2 Mg at 2.23 Å, where Se had 2 Zn at 2.46 Å and 2 Mg at 2.57 Å (of which 1 Zn is now 4.32 Å away), and lies 1.1 Å off the site, and one Se atom has moved 1.0 Å towards the defect's site.", "At a charge of +1 it or the atoms near it can rearrange, but the best such structure that was found misses being stable by 0.01 eV where it comes nearest: it has 1 Zn at 1.96 Å, 1 Se at 2.04 Å and 2 Mg at 2.17 Å, where Se had 2 Zn at 2.46 Å and 2 Mg at 2.57 Å (of which 1 Zn is now 4.69 Å away), and lies 1.4 Å off the site, and one Zn atom has moved 0.9 Å away from the defect's site.", "These energies put the crystal 36 meV per atom above its competing phases of other formulas, so it is taken as level with them, which narrows the chemical potentials' range or fixes them.", "At a charge of 0 the defect can capture an electron from the conduction-band bottom, which frees 2.89 eV. The atoms then move, by 10.7 amu^½ Å in mass-weighted distance, and give 2.16 eV to phonons, so the emission peaks at 0.73 eV. Of that relaxation, 0.20 eV is the correction for the cell's size, mostly for the ions' polarisation beyond it. The motion and its forces are only those within the cell. By the forces that set off that motion, the phonons' mean energy is 18 meV, and so the Huang–Rhys factor is 123. That makes the band 0.46 eV wide at half its height in the cold, and 0.80 eV at 300 K. The two states' parabolas cross 0.06 eV up, which is the classical barrier to capture without light. Any error in HSE06's gap passes into these energies. Stiff modes rule the phonons' mean energy, so the Huang–Rhys factor is a lower bound. By these energies so much of what the capture frees goes to phonons that it would hardly give light, so its peak and width are only for information. In our tests in GaN, this method's emission peaks were 0.15 to 0.9 eV too low.", "That near the valence-band top, and at so high a charge, (+2/0) may not lie in the gap at all, given the error of the correction for the cell's size.", "At a charge of +3, where it isn't stable, the last carriers may be the band's own, which only so small a cell holds near the defect. The size correction reaches 1.7 eV, so the energy at a charge of +3 is less sure. The level (+2/0) lies inside r²SCAN's own valence band, and would leave the gap if it moved with that edge to HSE06's. By this method, the last hole at a charge of +2 is bound hardly more deeply, if at all, than one that traps itself in the perfect crystal, which gains 0.20 eV with its self-interaction avoided. So it may belong or pass to the host, and that charge may not be stable. Only the nearest neighbours are listed, so longer bonds may be left out. HSE06 often makes so wide a gap too narrow, by a few tenths of an eV or, in the widest, by over 2 eV, so levels may lie further from one edge or both than is given, and one just inside the true gap may be missed. The edges' error also passes into the formation energies of charged states, and of those with a shallow or localised carrier."]}, "run_times": {"this_property": ["Our DFT code, r²SCAN single point (12 atoms, 36 k-points): 14 s on 4 vCPUs (Intel Xeon Platinum 8259CL).", "Our DFT code, HSE06 single point (12 atoms, 3×3×3 k-mesh): 29 s on 16 vCPUs (AMD EPYC).", "Our DFT code, r²SCAN single point with band energies (12 atoms, 105 k-points, bands at 4 k-points): 11 s on 4 vCPUs (Intel Xeon 6975P-C).", "Our DFT code, r²SCAN DFPT Γ-point phonons, permittivity and Born charges with their ground state (12 atoms, 36 k-points, further k-points of its own for the field's response): 39 s on 16 vCPUs (AMD EPYC).", "pydefect, finite-size charge corrections, 22 runs: 1 to 4 s each on 4 vCPUs, summing to 46 s.", "Its runs, timed or not, include those on the perfect crystal, and any on an element, but not those behind its hull of competing phases."]}}